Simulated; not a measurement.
{"formula": "C5H4CoNO3P", "space_group": "P2_1/c", "property": "magnetic ordering temperature, exchange couplings and magnons", "method": {"name": "r²SCAN+rVV10 fit to collinear orders' energies, with a classical Monte Carlo", "program": "The DFT code and UppASD 6.0.2", "known_error": "On insulators in our tests, it came within a quarter of the measured ordering temperature for 8 of 17, and was mostly too high."}, "notes": ["These values belong to the calculated collinear order, which may well not be the real one, and another order would have others.", "The couplings are from the energies of collinear orders, with the relaxed crystal held. 13 runs were made, in cells of up to 120 atoms. The k-meshes have 8 to 16 points.", "The model leaves out anisotropy, which can hold a collinear order against a small gain.", "The Curie–Weiss temperature is much rougher than an ordering temperature, and can have the wrong sign where couplings compete.", "A coupling's neighbours are the number of such pairs that an atom of its first site has, on average.", "With the same couplings, quantum spins S would have mean-field and Curie–Weiss temperatures (S + 1)/S times as large as these classical ones.", "The remaining notes are on the crystal's structure and ground state.", "Without a U, the gap in r²SCAN+rVV10 of a compound with moments on an open d shell can be several times too narrow.", "r²SCAN+rVV10 can choose the wrong magnetic order, or give one to a crystal that really has none."], "caution": "Some of these results are doubtful; see the notes after them.", "structure": {"cell": {"a": 5.095, "b": 14.837, "c": 9.504, "beta": 118.65}, "sites": [["N", "4e", 0.2211, 0.1019, 0.1509], ["H", "4e", 0.0263, 0.5533, 0.0895], ["H", "4e", -0.0025, 0.1769, 0.2441], ["H", "4e", 0.1684, 0.6, 0.8928], ["H", "4e", 0.434, 0.0174, 0.0675], ["Co", "4e", 0.2125, 0.2031, 0.0084], ["C", "4e", 0.0763, 0.041, 0.3357], ["C", "4e", 0.0932, 0.1115, 0.2448], ["C", "4e", 0.1885, 0.5428, 0.8272], ["C", "4e", 0.3218, 0.5534, 0.7294], ["C", "4e", 0.3342, 0.0212, 0.1451], ["P", "4e", 0.4553, 0.6626, 0.7066], ["O", "4e", 0.1935, 0.7277, 0.6586], ["O", "4e", 0.2854, 0.1875, 0.6299], ["O", "4e", 0.4523, 0.1504, 0.9229]], "relaxed_in": "r²SCAN+rVV10", "starting_structure": "a measured one from the Crystallography Open Database"}, "values": {"curie_temperature_K": null, "mean_field_temperature_K": null, "curie_weiss_temperature_K": -4.8, "model_keeps_the_order": false, "magnon_bandwidth_meV": null, "mean_spins_with_what_they_induce_μB": {"Co": 3.0}, "chief_couplings": [{"pair": "Co–Co", "distance_Å": 4.95, "neighbours": 2, "spins": "half opposed", "J_meV": -0.38}, {"pair": "Co–Co", "distance_Å": 5.1, "neighbours": 2, "spins": "parallel", "J_meV": -0.1}, {"pair": "Co–Co", "distance_Å": 5.22, "neighbours": 2, "spins": "half opposed", "J_meV": 0.03}, {"pair": "Co–Co", "distance_Å": 6.38, "neighbours": 1, "spins": "half opposed", "J_meV": -0.07}, {"pair": "Co–Co", "distance_Å": 8.47, "neighbours": 2, "spins": "half opposed", "J_meV": -0.13}]}, "ground_state": {"method": "r²SCAN+rVV10", "program": "dft", "energy_above_hull_meV_per_atom": 198, "magnetic_order": "ferrimagnetic", "kind_of_order_is_decided_in_this_method": false}, "notes_on_the_results": {"notes": ["They are fitted to E = −Σ J e·e over pairs of unit vectors, so a positive J favours parallel spins. There are 7 couplings, out to 8.5 Å, which take in those of longer bonds. Of the couplings, 2 are too small to tell from none, and taken as none. The fit misses the energies by 0.02 meV per spin, where those energies span 1.3 meV per spin. One of the orders lies 0.77 meV per spin below the calculated order.", "All of one atom's couplings add up to: Co −0.20 meV. In such a sum each counts as positive where it favours this order. In the model, parallel spins lie 0.52 meV per spin above this order, with the structure held.", "Cooled in UppASD, the model ends in another collinear order, 0.77 meV per spin below this order. In that state the Co–Co pairs at 4.95 Å that are parallel in this order have a mean cosine of −1.00, and the Co–Co pairs at 5.10 Å that are parallel in this order have a mean cosine of −1.00.", "In a classical Monte Carlo (UppASD) the cooled state orders at 3.6 K, against 5.2 K in mean field. Since that state isn't the collinear order that was calculated, neither of its temperatures is given as a value. In a ferrimagnet the Curie–Weiss temperature describes only the susceptibility far above the transition, and says little about the transition itself.", "The remaining notes are on the crystal's structure and ground state.", "The magnetic order is undecided, since the lowest states are too close to rank with confidence.", "The gap depends on the order: in r²SCAN+rVV10 and on the same k-points, another state, with opposed spins and no net moment, has a gap that is 0.19 eV wider."]}, "run_times": {"this_property": ["r²SCAN+rVV10 single point, 13 runs (spin-polarised): from 16 s (120 atoms, 8 k-points) to 35 s (120 atoms, 10 k-points) on 16 vCPUs (AMD EPYC), summing to 5.3 min.", "UppASD, classical Heisenberg Monte Carlo temperature scan with the model's ground state (4 spins and 18 couplings per cell, supercells of some thousands of spins): 30 s on 16 vCPUs (AMD EPYC).", "Together these used 94 vCPU-minutes."]}}